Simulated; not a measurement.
{"material": "amorphous Zn₇₇Sn₂₃ oxide", "nominal_atomic_percent": {"O": 55.16, "Sn": 10.31, "Zn": 34.53}, "how_its_cells_were_made": "The learned potential PET-MAD-S 1.6 cooled 6 melts of about 99 atoms (starting temperature 3300 to 3500 K) at 72 to 77 K/ps, with its pressure corrected to DFT's, to 45% of their starting temperature, and then to 300 K in a few ps. VASP, in r²SCAN+rVV10 without spin, then relaxed each glass's atoms and volume at 0 K. Springs kept the hot anions from pairing. So fast a quench leaves more disorder than a real glass has, and the composition may really crystallise or unmix.", "cell": "Number 6 of 6. One cell's values scatter about the glass's.", "atoms_in_the_cell": {"O": 54, "Sn": 10, "Zn": 34}, "structure": {"method": "A learned potential's quench, last relaxed in r²SCAN+rVV10 by our DFT code.", "cubic_cell_side_angstrom": 10.594, "positions_angstrom": {"O": [[10.25, 4.8, 2.33], [4.09, 1.35, 7.87], [5.03, 5.34, 0.18], [0.11, 7.58, 2.73], [5.83, 7.33, 8.84], [2.9, 6.89, 10.28], [4.9, 2.99, 2.53], [3.31, 9.6, 8.78], [5.5, 7.67, 1.12], [3.4, 9.07, 5.58], [8.0, 8.2, 0.39], [6.73, 2.44, 6.88], [7.35, 5.36, 6.83], [2.65, 7.2, 7.71], [1.86, 1.09, 5.89], [9.01, 3.18, 7.95], [1.03, 1.33, 9.02], [0.73, 9.22, 7.75], [10.4, 5.88, 7.18], [0.15, 7.17, 10.06], [9.8, 10.09, 2.13], [6.84, 0.46, 1.8], [7.44, 3.37, 4.38], [8.35, 5.99, 4.24], [2.39, 5.27, 1.82], [4.72, 5.92, 3.35], [9.94, 3.42, 5.34], [1.88, 3.5, 3.88], [8.11, 8.56, 5.38], [5.12, 0.68, 4.33], [0.89, 1.9, 1.17], [8.97, 0.44, 10.04], [5.04, 4.52, 8.04], [8.01, 0.69, 4.55], [8.51, 8.3, 8.08], [7.28, 5.62, 1.82], [3.73, 2.27, 10.53], [2.13, 0.12, 3.2], [0.13, 8.81, 5.16], [8.03, 5.47, 9.51], [5.87, 8.5, 3.64], [1.35, 9.42, 0.32], [8.59, 2.66, 1.76], [1.91, 3.89, 7.21], [3.13, 7.99, 2.64], [2.17, 6.5, 4.89], [4.35, 10.36, 1.04], [6.6, 2.96, 10.0], [9.17, 0.64, 6.96], [5.16, 7.03, 6.01], [0.63, 4.12, 10.03], [6.23, 0.14, 9.43], [4.42, 3.72, 5.4], [6.02, 9.68, 6.77]], "Sn": [[8.41, 4.36, 2.91], [9.54, 9.32, 6.69], [1.76, 8.29, 9.3], [4.28, 0.52, 9.76], [8.46, 2.23, 5.85], [6.78, 6.57, 0.02], [3.96, 7.51, 4.43], [6.58, 9.88, 4.88], [7.09, 3.99, 8.37], [3.9, 6.53, 1.44]], "Zn": [[1.68, 1.97, 2.86], [9.78, 1.48, 8.63], [3.63, 4.18, 3.56], [1.81, 5.72, 6.64], [9.37, 7.62, 4.11], [3.24, 0.32, 4.86], [6.62, 6.69, 3.32], [9.08, 5.2, 5.91], [6.92, 7.37, 7.16], [8.57, 0.86, 2.65], [9.44, 6.62, 8.74], [0.08, 0.3, 0.45], [0.59, 9.5, 3.35], [6.0, 0.83, 7.57], [9.86, 8.21, 1.09], [1.91, 2.61, 10.17], [3.77, 3.16, 7.25], [0.16, 4.1, 8.15], [5.67, 2.62, 4.43], [5.01, 1.1, 2.3], [4.43, 8.55, 7.39], [2.06, 0.5, 7.66], [10.26, 3.38, 0.98], [7.5, 1.5, 0.2], [1.11, 5.81, 3.24], [1.22, 5.73, 0.31], [6.2, 9.33, 1.5], [1.26, 2.89, 5.59], [1.71, 8.3, 6.17], [4.24, 6.09, 8.93], [2.69, 9.61, 1.68], [5.14, 3.47, 0.62], [7.79, 9.5, 9.53], [5.48, 5.13, 6.12]]}}, "density": {"method": "The volume that VASP's r²SCAN+rVV10 gave after the learned potential's quench.", "known_error": "It was 4% from the measured density (root mean square) in 45 oxide glasses and dense films.", "g_per_cm3": 5.97}, "thermal_conductivity": {"method": "Calculated by the harmonic theory of Allen and Feldman, in r²SCAN+rVV10 without spin, by our plane-wave PAW DFT code. That relaxed the cell's atoms again at its volume, to 0.003 eV/Å, and found its force constants by perturbation theory, at 500 eV and Γ. They were interpolated to 4×4×4 wavevectors, with the long-ranged forces of the Born charges. A mode's diffusivity sums its couplings to the others by the heat flux, and we gave that sum's delta function a Gaussian's standard deviation of 0.96 meV, which is four spacings of the lower half of the modes. The modes have Bose–Einstein statistics, and the structure is frozen at every temperature. Anharmonicity, the long free paths of sound waves, any electrons' heat and a film's interfaces are left out.", "known_error": "It usually reads low, and it failed its check on films. For about 55 bulk oxide glasses at room temperature, it gave a median 0.8 of the measured value, and 0.65 to 1.1 for eight in ten. About a quarter of those were measured as diffusivities, which we multiplied by our own heat capacities. For 19 oxide and nitride films the median was 0.8 too, but that range was 0.5 to 1.6, and it predicted the changes between one laboratory's films no better than assuming none. In–Zn and In–Ga–Zn oxides read 0.45 to 0.75, and no oxide of Hf or Zr could be checked. Other temperatures are nearly unchecked, and the cold values can be much lower still, as Si₃N₄'s was at 100 K.", "at_300_k_w_per_m_k": 0.812, "along_x_y_and_z_at_300_k_w_per_m_k": [0.777, 0.809, 0.851], "by_temperature_w_per_m_k": {"100 K": 0.487, "150 K": 0.622, "200 K": 0.711, "250 K": 0.771, "300 K": 0.812, "400 K": 0.862, "500 K": 0.889, "600 K": 0.904}}, "dielectric_response": {"method": "Perturbation theory in r²SCAN+rVV10 by our DFT code, on a shifted 2×2×2 mesh, with the ions' part from the harmonic modes at Γ. One soft mode can dominate that part in a cell.", "known_error": "These weren't themselves checked against measurements. In 356 oxide cells both constants were a median 2% above those of a method in VASP, whose static constant erred by about 25% against measured oxides. That one was 1.6 to 1.8 times too high for five of nine films with much La or Zr, and only 0.4 to 0.6 of the four highest measured constants, those of Nb₂O₅, SrTa₂O₆, LaLuO₃ and a bismuth borate.", "electronic_dielectric_constant": 4.33, "static_dielectric_constant": 16.4, "mean_born_charges_e": {"O": -2.08, "Sn": 3.94, "Zn": 2.14}}, "run_times": ["r²SCAN+rVV10 relaxation, perturbation theory with a field and Allen–Feldman sums in our DFT code (98 atoms): 610 s on 16 vCPUs (AMD EPYC)."]}